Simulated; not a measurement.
{"formula": "LaNi", "space_group": "Cmcm", "property": "an error bar on a formation energy", "method": {"name": "BEEF-vdW's ensemble, starting from the crystal as relaxed in r²SCAN", "program": "VASP 6.6.1", "settings": {"compare": "elements"}, "run_in": "BEEF-vdW", "as_run": ["Energies in BEEF-vdW, by VASP. Each spread is one standard deviation over its ensemble of functionals, with the structures and densities held.", "The crystal was relaxed again in BEEF-vdW, without spin, as its ground state had no moments, and its volume grew by 3.3%."], "by_quantity": ["formation energy: BEEF-vdW, with its ensemble's spread"], "in_general": "The crystal, its elements and competing phases are relaxed in BEEF-vdW, which has an ensemble of variants (Wellendorff et al., 2012). All variants are GGAs with the same dispersion, so their spread misses shared errors. Of our 124 nonmagnetic compounds, 65% had a measured enthalpy within one spread. BEEF-vdW's formation enthalpies averaged 0.18 eV per atom too shallow for insulators, 0.12 for carbides, nitrides and borides, and about right for intermetallics. VASP gives the energies, their parts, forces and stresses, and ASE makes the ensemble's members from the parts. Our own scripts step the structures to their minima, take differences between phases, and work out the members' spread and shares."}, "notes": ["Energies in BEEF-vdW, by VASP. Each spread is one standard deviation over its ensemble of functionals, with the structures and densities held.", "It wasn't set against any competing phase."], "values": {"formation_energy_in_BEEF-vdW_in_eV_per_atom": -0.365, "spread_of_the_formation_energy_over_BEEF-vdW's_ensemble_in_eV_per_atom": 0.112}, "structure": {"cell": {"a": 3.82, "b": 11.038, "c": 4.315}, "sites": [["La", "4c", 0, 0.1327, 0.25], ["Ni", "4c", 0, 0.4273, 0.25]], "relaxed_in": "r²SCAN", "starting_structure": "a calculated one from the Materials Project"}, "notes_on_the_results": {"notes": ["The crystal was relaxed again in BEEF-vdW, without spin, as its ground state had no moments, and its volume grew by 3.3%.", "Formation energy: −0.365 eV per atom, with a spread of 0.112, from double hcp La (space group P6_3/mmc) and ferromagnetic fcc Ni (space group Fm-3m)."], "on_the_method": {"uncertainty_of_the_calculation": {"formation energy": "0.11 eV per atom"}}}, "run_times": {"this_calculation": ["VASP, BEEF-vdW single point (4 atoms, 75 k-points, light settings): 47 s on 16 vCPUs (AMD EPYC).", "The learned potential PET-OMat, finite-difference Hessian to precondition DFT's relaxation, 2 runs (4 atoms): 11 s each on 4 vCPUs (AMD EPYC).", "VASP, BEEF-vdW relaxation, 2 runs (4 atoms): 4.3 min (200 k-points, 5 steps) and 22 min (1,200 k-points, 4 steps) on 16 vCPUs (AMD EPYC).", "VASP, BEEF-vdW single point with its error ensemble, 3 runs: from 40 s (1 atom, 21×21×21 k-mesh, spin-polarised) to 5.2 min (4 atoms, 1,200 k-points) on 16 vCPUs (AMD EPYC), summing to 7.8 min.", "Together these used 9.4 vCPU-hours."]}}